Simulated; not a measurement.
{"formula": "RbPbGaF6", "space_group": "P312", "property": "relaxed structure and formation energy", "method": {"name": "r²SCAN", "program": "dft", "known_error": "On oxides and halides in our tests, it missed measured formation enthalpies by 0.07 eV per atom and volumes by 1% on average. Its competing phases and elements may have used any of our builds. Put on one zero, their energies agreed within 0.13 meV per atom in nine of ten, but about one magnetic run in fifty ended in another state."}, "notes": ["A learned potential took the relaxation's first steps, and DFT finished it. No distortion of lower symmetry was looked for, except any that an order of spins or orbitals brings, so the crystal may be unstable against one.", "The values with spin–orbit coupling rest on a further run, with no atom moved. All the others leave it out. In our tests on four compounds of Pb, formation energies lay 0.12 eV per atom below measured enthalpies on average without the coupling, and 0.03 below with it.", "The hull is built from a list of measured and predicted phases of these elements, in the same method. Most of those were relaxed by a learned potential and then loosely by DFT, which in a few left the potential's cell as it was.", "Without spin–orbit coupling, which lowers free atoms of Tl, Pb, Bi and Po, the cohesive energy is too high.", "The formation energy is relative to bcc Rb, fcc Pb, α-Ga and F₂ molecules.", "Our list of phases has no other structure of this formula, so none was compared.", "Without spin–orbit coupling, the gap in r²SCAN of a halide of Tl or Pb is typically about 10% too narrow.", "With spin–orbit coupling a gap in r²SCAN is usually too narrow, so it needn't be nearer the real one than the gap without."], "values": {"formation_energy_eV_per_atom": -2.814, "energy_above_hull_meV_per_atom": 59, "cohesive_energy_eV_per_atom": 4.11, "band_gap_eV": 4.84, "gap_is_direct": false, "least_direct_gap_eV": 5.15, "density_g_per_cm3": 4.57, "volume_Å3_per_atom": 19.24, "magnetic_order": "none", "formation_energy_with_spin_orbit_eV_per_atom": -2.772, "band_gap_with_spin_orbit_eV": 4.53, "least_direct_gap_with_spin_orbit_eV": 4.79, "dimensions_of_bonding": 3, "is_polar": false, "nearest_neighbours_Å": {"Ga–F": 1.91, "Pb–F": 2.45, "Rb–F": 2.85}, "neighbours": {"Rb": "6 F at 2.85 Å [RbF₆ octahedron, angles 84 to 103°]", "Pb": "6 F at 2.45 Å", "Ga": "6 F at 1.91 Å [GaF₆ octahedron]", "F": "1 Ga at 1.91 Å, 1 Pb at 2.45 Å (Ga–F–Pb 104°) and 1 Rb at 2.85 Å"}, "shortest_distances_of_other_pairs_Å": {"Pb–Ga": 3.45}, "lowest_mixture_of_other_formulas": [{"formula": "Pb5Ga3F19", "space_group": "I4cm", "share_of_atoms": 0.5, "formation_energy_eV_per_atom": -2.746, "structure_is_from": "the Materials Project"}, {"formula": "Rb2GaF5", "space_group": "Pnma", "share_of_atoms": 0.444, "formation_energy_eV_per_atom": -3.056, "structure_is_by_analogy": true}, {"formula": "PbF2", "space_group": "Fm-3m", "share_of_atoms": 0.056, "formation_energy_eV_per_atom": -2.557, "structure_is_from": "the Materials Project"}], "energy_above_that_mixture_meV_per_atom": 59}, "structure": {"cell": {"a": 5.967, "c": 5.616}, "sites": [["Rb", "1a", 0, 0, 0], ["Pb", "1d", "1/3", "2/3", 0.5], ["Ga", "1f", "2/3", "1/3", 0.5], ["F", "6l", 0.4083, 0.0662, 0.6926]], "relaxed_in": "r²SCAN", "before_relaxation": {"source": "a calculated one from the Alexandria database", "space_group": "P312", "cell": {"a": 6.05, "c": 5.658}, "sites": [["Rb", "1a", 0, 0, 0], ["Pb", "1d", "1/3", "2/3", 0.5], ["Ga", "1f", "2/3", "1/3", 0.5], ["F", "6l", 0.4081, 0.0639, 0.6941]]}}, "notes_on_the_results": {"notes": ["Through its 6 F, Pb shares edges with 3 Ga. Through its 6 F, Ga shares edges with 3 Pb. That count leaves out Rb.", "No moments survive from a start with parallel spins.", "The band gap is indirect, from a point near k = (0.33, 0.33, 0.4) to A. The least direct gap lies at A. Here k is in the reciprocal axes of the conventional cell."]}, "run_times": {"relaxation_and_ground_state": ["The learned potential PET-MAD, first guess at the structure, which DFT may not use (9 atoms): 6 s on 4 vCPUs (AMD EPYC).", "r²SCAN single point, 3 runs (9 atoms): from 9 s (4×4×4 k-mesh) to 20 s (7×7×7 k-mesh) on 4 vCPUs (Intel Xeon), summing to 41 s.", "r²SCAN relaxation (9 atoms, 4×4×4 k-mesh, 6 steps): 17 s on 4 vCPUs (Intel Xeon).", "r²SCAN single point with band energies, 3 runs (9 atoms, 4×4×4 k-mesh): from 11 s (bands at 12 k-points) to 22 s (bands at 68 k-points) on 4 vCPUs (Intel Xeon), summing to 45 s.", "r²SCAN+SOC single point with band energies (9 atoms, 4×4×4 k-mesh, bands at 11 k-points): 13 s on 4 vCPUs (Intel Xeon).", "r²SCAN+SOC single point with band energies (9 atoms, 4×4×4 k-mesh, with a search for the band edges over many further k-points): 9 s on 16 vCPUs (Intel Xeon).", "Together these used 11 vCPU-minutes."]}}